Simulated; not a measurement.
{"formula": "Ca4P6O19", "space_group": "P-1", "property": "point defect", "of": {"defect": "Y on Ca's site", "site": ["Ca", "2i", 0.0986, 0.6484, 0.3338]}, "method": {"name": "HSE06 supercell at one k-point, with the atoms held where r²SCAN left them after a search in PBEsol, and corrected for its size", "program": "VASP 6.6.1, with our DFT code for the band gap and the permittivities, and pydefect 0.10.1 for the correction"}, "notes": ["This Y has its usual valence at a charge of +1, so at −1 the last electrons may be trapped on the host's atoms beside it. Only the nearest neighbours are listed, so longer bonds may be left out.", "The remaining notes are on the crystal's structure and ground state.", "The gap in r²SCAN is typically 20 to 30% too narrow, by our tests."], "caution": "Some of these results are doubtful; see the notes after them.", "values": {"host_band_gap_eV": 7.43, "stable_charges": [1, -1], "transition_levels": [{"charges": "+1/-1", "above_valence_band_eV": 4.51, "below_conduction_band_eV": 2.92}]}, "structure": {"cell": {"a": 6.872, "b": 9.173, "c": 12.82, "alpha": 109.59, "beta": 99.91, "gamma": 91.63}, "sites": [["Ca", "2i", 0.0264, 0.1837, 0.1478], ["Ca", "2i", 0.0986, 0.6484, 0.3338], ["Ca", "2i", 0.1878, 0.0094, 0.6348], ["Ca", "2i", 0.3537, 0.8716, 0.1223], ["P", "2i", 0.125, 0.1875, 0.88], ["P", "2i", 0.2049, 0.6307, 0.6212], ["P", "2i", 0.2728, 0.0526, 0.3754], ["P", "2i", 0.2857, 0.4621, 0.0923], ["P", "2i", 0.3733, 0.3314, 0.5833], ["P", "2i", 0.465, 0.759, 0.8496], ["O", "2i", 0.0023, 0.1172, 0.9436], ["O", "2i", 0.0061, 0.7753, 0.2126], ["O", "2i", 0.0496, 0.5941, 0.6795], ["O", "2i", 0.1113, 0.0958, 0.2973], ["O", "2i", 0.1286, 0.4324, 0.1523], ["O", "2i", 0.1601, 0.7245, 0.5462], ["O", "2i", 0.1792, 0.9681, 0.4417], ["O", "2i", 0.2197, 0.2677, 0.6307], ["O", "2i", 0.2404, 0.35, 0.9652], ["O", "2i", 0.2891, 0.0892, 0.8369], ["O", "2i", 0.2887, 0.477, 0.5504], ["O", "2i", 0.3066, 0.8138, 0.9163], ["O", "2i", 0.3355, 0.6204, 0.0943], ["O", "2i", 0.3502, 0.1336, 0.1202], ["O", "2i", 0.3892, 0.2156, 0.4635], ["O", "2i", 0.3902, 0.7255, 0.7181], ["O", "2i", 0.4241, 0.6185, 0.3492], ["O", "2i", 0.4378, 0.9725, 0.3201], ["O", "2i", 0.4901, 0.4047, 0.1422]], "relaxed_in": "r²SCAN", "starting_structure": "a calculated one from the Materials Project"}, "ground_state": {"method": "r²SCAN", "program": "our DFT code", "energy_above_hull_meV_per_atom": 1, "magnetic_order": "none"}, "notes_on_the_results": {"notes": ["Charges from +1 to −1 were calculated, in a supercell of 116 atoms whose images lie 11.3 Å apart. There, at one mean-value k-point, away from Γ, VASP relaxed 13 defect structures with PBEsol, and then, with r²SCAN, the best at each charge that the defect held. A relaxation stops, often at its first step in the second functional, once it is predicted to gain under 4 meV more in the first or 8 meV in the second, and that gain is counted. One that runs out of steps may have up to 50 meV left. The size correction (after Kumagai and Oba) uses a static permittivity of 6.1 to 10.7 by axis. Of three sites it is on the one that is lowest at a charge of +1, by 0.16 and 0.21 eV in PBEsol. Its other charges were started only there, and on another site its levels may differ. Of the four sites that Ca has, only three were calculated.", "VASP then ran HSE06 on three of the defect's structures and on the perfect cell, with the atoms held. Those are the states that were stable in r²SCAN or might become so, and the hybrid hasn't tested any other charge. The valence-band top is the perfect cell's highest level, moved by r²SCAN's step from its k-point to the true top, and the gap of 7.4 eV is HSE06's by our DFT code.", "As the Fermi level rises through the gap, the defect's charge goes from +1 to −1. (+1/−1) lies 4.51 eV above the valence-band top and 2.92 eV below the conduction-band bottom. It takes more than one electron at once (negative U), and there the charge 0 lies 1.73 eV higher.", "Counting from the valence-band top, the study from r²SCAN's energies, in the same gap, has (+1/−1) at 4.39 eV.", "At a charge of +1, it has 7 O at 2.18 to 2.55 Å, where Ca had 6 O at 2.24 to 2.54 Å. At a charge of −1, it has 7 O at 2.16 to 2.53 Å, where Ca had 6 O at 2.24 to 2.54 Å, and 2 P atoms have moved 0.9 Å off their sites.", "HSE06 often makes so wide a gap too narrow, by a few tenths of an eV or, in the widest, by over 2 eV, so levels may lie further from one edge or both than is given, and one just inside the true gap may be missed."], "on_the_method": {"known_error": "Twenty donors' levels were 0.13 eV from measured ones on average, but the eight deeper than 0.1 eV were 0.3 off and the worst 1.2."}}, "run_times": {"this_property": ["Our DFT code, r²SCAN single point (58 atoms, 18 k-points): 13 s on 16 vCPUs (AMD EPYC).", "Our DFT code, HSE06 single point with band energies (58 atoms, 12 k-points, bands at 1 k-point): 4.4 min on 32 vCPUs (AMD EPYC).", "Our DFT code, r²SCAN single point with band energies (58 atoms, 36 k-points, bands at 4 k-points): 26 s on 16 vCPUs (AMD EPYC).", "Our DFT code, r²SCAN DFPT Γ-point phonons, permittivity and Born charges with their ground state (58 atoms, 18 k-points, further k-points of its own for the field's response): 5.6 min on 16 vCPUs (AMD EPYC).", "pydefect, finite-size charge corrections, 14 runs: 2 to 3 s each on 4 vCPUs, summing to 38 s.", "Its runs, timed or not, include those on the perfect crystal, and the semilocal search for the defect's structures."]}}